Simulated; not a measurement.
{"material": "amorphous Al₃O₃N", "defect": "Ge in place of Al", "method": "These results are calculated by density functional theory, in the hybrid HSE06 unless a key names another functional. The film is modelled by 6 periodic cells, with no surface, which were chosen from 12 for a low energy and a wide gap. First the learned potential PET-MAD-S 1.6 quenched them from the melt at about 60 K/ps, with springs to keep hot anions from pairing. r²SCAN then aged each by keeping whichever of over 100 local disturbances lowered it, and r²SCAN+rVV10 relaxed it to zero stress. Plain r²SCAN then relaxed its atoms once more. Each site is a random Al atom of a cell. The film only relaxes about the defect, and isn't melted or annealed with it, so an impurity that was there during growth may be bonded otherwise. Our plane-wave PAW DFT code relaxed each charge at fixed volume and spin, first in r²SCAN (500 eV) from distorted starts and from the neighbouring charges' structures, and then in HSE06 (450 eV) from the best of those, at the k-point (¼, ¼, ¼), with Γ too for the band edges. Spin–orbit coupling and zero-point motion are left out. Charged cells have Kumagai and Oba's correction, and vertical levels that of Gake et al., both in our own code, with the film's dielectric constants from perturbation theory in r²SCAN, at Γ in one to three of its cells.", "known_error": "In our tests, mostly on vacancies, H and main-group guests in oxides and nitrides, a site's thermodynamic level in HSE06 moved by 0.05 eV in VASP at the same structures (root mean square), by 0.2 in a cell four times as large, and by 0.2 with 60% more starts, which moved a mean of six sites by 0.1. Most hardly moved, and a few by 1 eV or more. Those starts moved HSE06's vertical levels by 0.4 eV, and formation energies in both HSE06 and r²SCAN by 0.2, apart from two sites in Si₃N₄. Where we compared them, HSE06's gaps of such cells lay from about 1.5 eV under measured ones (SiO₂ and AlN) to about 1 over (Nb₂O₅), so whether a level near an edge is in a real film's gap isn't settled.", "check_against_measurements": "We found no measured level of an identified defect in an amorphous nitride. In HSE06, eleven vertical levels in amorphous oxides were 0.9 eV from measured absorption, photoemission and detrapping energies (root mean square), which misses our bar of 0.6, though an absorption also has the attraction that these leave out. The error in a change was 1.2 eV, against 2.1 for predicting none. HSE06's thermodynamic levels in two silicate glasses failed against redox potentials in melts: under 80% of pairs were in order, and changes were worse than predicting none. A melt compensates each charge and these cells don't, and the errors follow the defect's charge, by about 1 eV for each unit.", "definitions": "A level is the Fermi level at which two relaxed charges are equal in energy, whatever barrier lies between them. A vertical level keeps the atoms of its first charge, and has no attraction between electron and hole. Each method's edges are its own highest filled and lowest empty levels of the same cell with nothing added. They can be tail states, and they and the film's own traps can lie on the miscoordinated atoms that a fast quench leaves. U is the level at which a charge gains an electron less that at which it loses one. It is given only at sites where every carrier is on or beside the defect, and the spin on the Ge changes in both steps with no bond between anions made or broken, so its mean needn't be the difference of the mean levels. A carrier counts as spread if under about half of it lies in a sphere of 15 atoms' volume. So small a cell can't hold a shallow, hydrogen-like state. A state with no unpaired electron is spin-restricted. Each method has its own state of each charge, which is the lowest that it found, except that one with a spread carrier has to be 0.7 eV lower to count, and one with a carrier trapped elsewhere 0.5 eV. Charges that weren't tried can be lower, as the film itself can trap further carriers. A bond is any contact within 0.45 Å of the covalent radii's sum that no third atom bridges at over 80°. Formation energies have the Fermi level at the method's own valence edge, and exchange atoms with Ge and fcc Al. They leave out what the glass itself gained, where undoing the defect shows a gain. If the Ge held all the change, its formal valence would be the charge plus 3. An atom's spin or share is that in its Voronoi cell.", "charges_tried": ["+1", "0", "−1"], "site": "4 of 6", "place_angstrom": [5.89, 6.24, 8.7], "bonds_of_the_Al_that_was_there_in_r2scan": "O at 1.72, O at 1.79, O at 1.85, N at 1.90 Å", "the_host_cells_atoms_by_number_of_bonds_in_r2scan": {"Al": {"4": 29, "5": 16, "6": 3}, "N": {"4": 16}, "O": {"2": 1, "3": 42, "4": 5}}, "structure_before_relaxing_made_from_the_r2scan_host": {"lattice_angstrom": [[10.867, 0.032, 0.323], [0.03, 10.801, -0.168], [0.323, -0.176, 10.201]], "positions_angstrom": {"Al1": [8.42, 8.91, 3.01], "Al2": [0.63, 2.0, 0.18], "Al3": [10.52, 3.15, 3.04], "Al4": [3.74, 2.81, 6.39], "Al5": [0.48, 2.15, 5.44], "Al6": [8.41, 2.18, 0.56], "Al7": [3.02, 9.29, 7.43], "Al8": [0.79, 8.42, 1.9], "Al9": [9.64, 0.37, 3.91], "Al10": [4.62, 0.62, 4.37], "Al11": [7.12, 0.66, 9.19], "Al12": [9.98, 8.2, 4.77], "Al13": [3.56, 6.54, 3.0], "Al14": [8.2, 8.59, 8.22], "Al15": [5.69, 3.24, 8.76], "Al16": [5.46, 9.63, 2.67], "Al17": [10.38, 7.27, 10.14], "Al18": [1.35, 10.23, -0.14], "Al19": [2.68, 3.59, 2.05], "Al20": [4.5, 5.79, 6.05], "Al21": [10.77, 0.24, 8.13], "Al22": [1.92, 7.55, 5.52], "Al23": [1.2, 6.35, 7.61], "Al24": [5.73, 9.75, 7.4], "Al25": [9.29, 10.25, 0.43], "Al26": [5.04, 4.09, 3.75], "Al27": [6.62, 2.37, 5.86], "Al28": [2.7, 4.02, 9.02], "Al29": [7.94, 3.29, 3.18], "Al30": [1.66, 10.26, 5.07], "Al31": [8.18, 10.51, 6.19], "Al32": [10.55, 4.17, 10.3], "Al33": [7.48, 7.21, 5.86], "Al34": [1.64, 0.78, 2.92], "Al35": [6.42, 7.04, 2.78], "Al36": [2.02, 4.36, 4.89], "Al37": [6.06, 8.9, 0.35], "Al38": [4.64, 8.32, 5.11], "Al39": [8.88, 5.59, 8.17], "Al40": [1.63, 6.01, 0.58], "Al41": [3.98, 1.18, 9.07], "Al42": [7.18, 4.75, 0.64], "Al43": [5.55, 2.03, 1.54], "Al44": [8.78, 2.62, 7.37], "Al45": [3.51, 8.38, 0.39], "Al46": [9.34, 6.14, 2.41], "Al47": [10.34, 5.14, 5.7], "N48": [0.23, 3.69, 4.44], "N49": [5.63, 1.62, 9.89], "N50": [10.05, 7.76, 2.96], "N51": [3.91, 2.9, 8.22], "N52": [7.1, 3.12, 1.54], "N53": [10.97, 0.22, 9.98], "N54": [10.61, 5.93, 0.98], "N55": [6.92, 8.76, 1.93], "N56": [2.43, 7.35, 1.59], "N57": [1.17, 5.76, 5.88], "N58": [7.54, 6.77, 7.94], "N59": [4.01, 4.24, 5.27], "N60": [8.91, 9.77, 4.66], "N61": [9.94, 2.92, 1.15], "N62": [0.44, 0.64, 4.34], "N63": [1.34, 2.36, 2.03], "O64": [7.81, 0.49, 0.48], "O65": [2.09, 2.67, 5.9], "O66": [2.11, 5.72, 8.95], "O67": [8.9, 4.61, 9.66], "O68": [4.2, 10.71, 7.72], "O69": [7.63, 6.11, 1.67], "O70": [6.78, 3.27, 7.34], "O71": [4.57, 9.62, 1.08], "O72": [3.02, 9.17, 5.45], "O73": [9.3, 10.03, 7.61], "O74": [10.4, 6.51, 8.54], "O75": [9.11, 2.01, 3.49], "O76": [2.49, 4.97, 3.18], "O77": [5.52, 0.72, 2.81], "O78": [7.65, 7.43, 4.01], "O79": [5.82, 6.76, 5.47], "O80": [5.45, 9.88, 4.54], "O81": [2.95, 9.04, 9.32], "O82": [6.18, 4.7, 9.68], "O83": [9.08, 8.48, 9.84], "O84": [1.08, 3.29, 9.18], "O85": [6.74, 9.51, 9.01], "O86": [9.31, 4.34, 6.97], "O87": [0.32, 8.61, 0.16], "O88": [7.3, 8.9, 6.58], "O89": [1.45, 10.5, 6.86], "O90": [1.86, 7.89, 7.26], "O91": [5.19, 5.62, 2.85], "O92": [9.16, 4.6, 3.26], "O93": [9.42, 10.27, 2.18], "O94": [5.35, 7.35, 9.99], "O95": [3.42, 6.83, 4.88], "O96": [2.98, 11.21, 3.88], "O97": [8.21, 1.59, 5.94], "O98": [1.47, 10.12, 1.73], "O99": [6.74, 0.4, 7.42], "O100": [2.67, 4.52, 0.56], "O101": [4.75, 7.98, 3.2], "O102": [4.67, 8.42, 7.0], "O103": [4.6, 5.6, 7.75], "O104": [4.98, 1.72, 5.66], "O105": [6.62, 3.4, 4.35], "O106": [4.33, 3.03, 2.46], "O107": [2.53, 0.9, 10.01], "O108": [0.8, 8.6, 4.63], "O109": [8.37, 2.02, 8.99], "O110": [9.38, 6.77, 5.74], "O111": [10.42, 1.8, 7.26], "Ge112": [5.89, 6.24, 8.7]}}, "gap_in_hse06_ev": 4.61, "gap_in_r2scan_ev": 3.72, "levels": [{"charges": "+1/0", "above_valence_edge_in_hse06_ev": 3.5, "below_conduction_edge_in_hse06_ev": 1.11, "above_valence_edge_in_r2scan_ev": 2.62}, {"charges": "0/−1", "above_valence_edge_in_hse06_ev": 2.1, "below_conduction_edge_in_hse06_ev": 2.51, "above_valence_edge_in_r2scan_ev": 1.47}, {"charges": "+1/−1", "above_valence_edge_in_hse06_ev": 2.8, "below_conduction_edge_in_hse06_ev": 1.81, "above_valence_edge_in_r2scan_ev": 2.04}], "vertical_levels": [{"from_charge": "0", "to_charge": "+1", "above_valence_edge_in_hse06_ev": 0.83, "below_conduction_edge_in_hse06_ev": 3.78}, {"from_charge": "0", "to_charge": "−1", "above_valence_edge_in_hse06_ev": 4.22, "below_conduction_edge_in_hse06_ev": 0.38}, {"from_charge": "−1", "to_charge": "0", "above_valence_edge_in_hse06_ev": 0.41, "below_conduction_edge_in_hse06_ev": 4.19}], "u_by_charge_in_hse06_ev": {"0": -1.4}, "gained_by_the_glass_itself_in_hse06_ev": 0.18, "gained_by_the_glass_itself_in_r2scan_ev": 0.24, "states_in_hse06": [{"charge": "+1", "unpaired_electrons": 0, "lowest_of_the_charges_tried_at_fermi_levels": "below 2.80 eV", "formation_energy_in_r2scan_ev": 2.41, "correction_included_in_hse06_ev": 0.29, "bonds_of_the_added_Ge": "O at 1.71, O at 1.79, N at 1.82, O at 1.85 Å", "unpaired_electrons_tried_in_either_method": [0], "starts": {"HSE06": 1, "r²SCAN": 9}, "largest_force_ev_per_angstrom": 0.046}, {"charge": "0", "unpaired_electrons": 1, "carriers": "on or beside the defect", "formation_energy_in_r2scan_ev": 5.03, "bonds_of_the_added_Ge": "N at 1.88, O at 1.94, O at 1.95, O at 2.00 Å", "atoms_with_most_spin": [{"atom": "Ge112", "spin": 0.44}, {"atom": "O79", "spin": 0.19, "from_the_added_atom_angstrom": 2.0, "bonds": "Al at 1.76, Al at 1.98, Ge at 2.00 Å"}, {"atom": "O94", "spin": 0.14, "from_the_added_atom_angstrom": 2.0, "bonds": "Al at 1.80, Al at 1.90, Ge at 1.95 Å"}], "unpaired_electrons_tried_in_either_method": [1], "starts": {"HSE06": 1, "r²SCAN": 14}, "largest_force_ev_per_angstrom": 0.039, "relaxed_positions_of_atoms_that_moved_over_0.15_angstrom": {"Al1": [8.42, 9.11, 2.89], "Al4": [3.64, 2.69, 6.33], "Al8": [0.71, 8.55, 2.18], "Al10": [4.72, 0.75, 4.28], "Al12": [9.82, 8.12, 4.72], "Al13": [3.45, 6.65, 2.96], "Al15": [5.77, 3.08, 8.74], "Al17": [10.78, 7.24, 10.01], "Al19": [2.7, 3.69, 1.87], "Al20": [3.99, 5.63, 6.18], "Al22": [1.82, 7.74, 5.32], "Al23": [1.33, 6.32, 7.51], "Al25": [9.5, 10.13, 0.45], "Al28": [2.75, 4.04, 8.83], "Al30": [2.0, 10.84, 5.26], "Al33": [7.18, 7.03, 6.16], "Al35": [6.22, 7.05, 2.89], "Al36": [1.85, 4.67, 4.63], "Al38": [4.62, 8.42, 4.98], "Al40": [1.55, 6.11, 0.69], "Al47": [10.18, 5.16, 5.59], "N50": [9.67, 7.76, 2.94], "N56": [2.33, 7.47, 1.67], "N57": [0.95, 6.0, 5.6], "N58": [7.57, 6.75, 8.12], "N59": [3.66, 4.13, 5.14], "O64": [7.93, 0.37, 0.46], "O65": [2.16, 1.84, 6.07], "O66": [1.66, 6.57, 9.28], "O69": [7.46, 6.0, 1.86], "O72": [2.94, 9.31, 5.3], "O74": [10.44, 6.41, 8.4], "O76": [2.37, 5.1, 2.95], "O78": [6.38, 7.35, 4.63], "O79": [5.69, 5.82, 6.62], "O83": [9.27, 8.41, 9.78], "O87": [0.17, 8.82, 0.4], "O90": [1.9, 7.9, 7.07], "O91": [5.01, 5.67, 2.89], "O96": [3.09, 11.44, 3.79], "O100": [2.65, 4.68, 0.37], "O101": [4.54, 8.1, 3.1], "O102": [4.68, 8.4, 6.84], "O103": [2.84, 5.24, 7.51], "O106": [4.33, 3.11, 2.34], "O108": [0.72, 8.43, 4.12], "O110": [9.03, 6.72, 5.63]}}, {"charge": "−1", "unpaired_electrons": 0, "carriers": "on or beside the defect", "lowest_of_the_charges_tried_at_fermi_levels": "above 2.80 eV", "formation_energy_in_r2scan_ev": 6.5, "correction_included_in_hse06_ev": 0.04, "bonds_of_the_added_Ge": "N at 1.92, O at 1.95, O at 2.02, Al at 2.79 Å", "other_minima": [{"uncorrected_energy_over_this_in_hse06_ev": 0.35, "unpaired_electrons": 0}], "unpaired_electrons_tried_in_either_method": [0, 2], "starts": {"HSE06": 2, "r²SCAN": 31}, "largest_force_ev_per_angstrom": 0.024, "relaxed_positions_of_atoms_that_moved_over_0.15_angstrom": {"Al6": [8.54, 2.05, 0.56], "Al8": [0.71, 8.53, 2.19], "Al10": [4.74, 0.77, 4.26], "Al15": [5.78, 3.09, 8.77], "Al17": [10.81, 7.22, 10.01], "Al19": [2.77, 3.69, 1.91], "Al20": [4.22, 5.72, 6.23], "Al22": [1.79, 7.71, 5.36], "Al23": [1.4, 6.31, 7.53], "Al25": [9.45, 10.07, 0.49], "Al28": [2.79, 4.07, 8.84], "Al30": [1.98, 10.91, 5.29], "Al33": [7.33, 7.07, 5.9], "Al36": [1.95, 4.69, 4.68], "Al38": [4.42, 8.54, 5.01], "Al40": [1.59, 6.1, 0.72], "N48": [0.37, 3.68, 4.5], "N50": [9.8, 7.74, 2.94], "N56": [2.37, 7.46, 1.7], "N57": [1.01, 5.98, 5.64], "N59": [3.76, 4.19, 5.2], "O64": [7.92, 0.35, 0.45], "O65": [2.18, 1.89, 6.07], "O66": [1.74, 6.58, 9.31], "O69": [7.56, 5.98, 1.76], "O72": [2.88, 9.37, 5.35], "O74": [10.5, 6.33, 8.43], "O76": [2.46, 5.1, 2.99], "O78": [7.33, 7.54, 4.15], "O79": [5.86, 6.08, 5.74], "O83": [9.29, 8.37, 9.73], "O84": [1.14, 3.42, 9.14], "O87": [0.18, 8.81, 0.4], "O90": [1.85, 7.94, 7.1], "O96": [3.1, 11.45, 3.79], "O100": [2.7, 4.67, 0.4], "O102": [4.64, 8.4, 6.82], "O103": [2.9, 5.26, 7.5], "O108": [0.77, 8.45, 4.15], "O110": [9.21, 6.73, 5.72], "Ge112": [5.78, 6.13, 8.5]}}]}